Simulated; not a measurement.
{"formula": "C7H7BrSe", "space_group": "Pna2_1", "property": "relaxed structure and formation energy", "method": {"name": "r²SCAN+rVV10", "program": "dft", "known_error": "On molecular and organic crystals with hydrogen in our tests, none with a Hubbard U, it put 14 formation energies 0.1 eV per atom below their measured enthalpies, and made volumes 5% too small, on average. Its competing phases and elements may have used any of our builds. Put on one zero, their energies agreed within 0.13 meV per atom in nine of ten, but about one magnetic run in fifty ended in another state."}, "notes": ["The hull is built from a list of measured and predicted phases of these elements, in the same method. Most of those were relaxed by a learned potential and then loosely by DFT, which in a few left the potential's cell as it was.", "The formation energy leaves out zero-point energy, which matters with so much hydrogen.", "The cohesive energy is relative to free atoms, and not to free molecules.", "An organic compound can lie far above the hull and still keep, since its bonds change only over high barriers.", "The groups are judged by their atoms' distances, and leave out bonds to metals.", "A label such as C1 counts that element's sites, in the structure's order.", "Our list of phases has no other structure of this formula, so none was compared.", "In a crystal of molecules, the gap in r²SCAN+rVV10 was typically 35 to 45% narrower than by G₀W₀ in our tests."], "structure": {"cell": {"a": 5.754, "b": 6.952, "c": 18.638}, "sites": [["C", "4a", 0.0321, 0.063, 0], ["C", "4a", 0.0634, 0.9159, 0.432], ["C", "4a", 0.057, 0.0218, 0.8712], ["C", "4a", 0.1281, 0.4155, 0.447], ["C", "4a", 0.1518, 0.9593, 0.7184], ["C", "4a", 0.2247, 0.4372, 0.379], ["C", "4a", 0.25, 0.9792, 0.0066], ["H", "4a", 0.041, 0.6506, 0.953], ["H", "4a", 0.0625, 0.8865, 0.5466], ["H", "4a", 0.0909, 0.9875, 0.6642], ["H", "4a", 0.1269, 0.3861, 0.3332], ["H", "4a", 0.1764, 0.8055, 0.7267], ["H", "4a", 0.1887, 0.5393, 0.2285], ["H", "4a", 0.2326, 0.849, 0.4266], ["Se", "4a", 0.0909, 0.9412, 0.2807], ["Br", "4a", 0.1094, 0.4545, 0.5986]], "relaxed_in": "r²SCAN+rVV10", "before_relaxation": {"source": "a measured one from the Crystallography Open Database", "space_group": "Pna2_1", "cell": {"a": 5.83, "b": 7.067, "c": 18.776}, "sites": [["C", "4a", 0.0336, 0.0636, 0], ["C", "4a", 0.0585, 0.9166, 0.4329], ["C", "4a", 0.0636, 0.0211, 0.8727], ["C", "4a", 0.1309, 0.4157, 0.4488], ["C", "4a", 0.1556, 0.9603, 0.7207], ["C", "4a", 0.2241, 0.4367, 0.3804], ["C", "4a", 0.2483, 0.9793, 0.0071], ["H", "4a", 0.0149, 0.642, 0.9549], ["H", "4a", 0.0478, 0.8934, 0.5408], ["H", "4a", 0.1117, 0.9805, 0.6709], ["H", "4a", 0.1421, 0.3933, 0.3399], ["H", "4a", 0.1759, 0.8247, 0.7294], ["H", "4a", 0.2003, 0.5268, 0.2305], ["H", "4a", 0.2055, 0.8605, 0.4272], ["Se", "4a", 0.0821, 0.9429, 0.2823], ["Br", "4a", 0.1184, 0.455, 0.5993]]}}, "values": {"formation_energy_eV_per_atom": 0.011, "energy_above_hull_meV_per_atom": 165, "cohesive_energy_eV_per_atom": 4.65, "band_gap_eV": 3.21, "gap_is_direct": true, "least_direct_gap_eV": 3.21, "density_g_per_cm3": 2.23, "volume_Å3_per_atom": 11.65, "magnetic_order": "none", "covalent_groups_of_non_metals_per_formula_unit": {"C7H7BrSe": 1}, "dimensions_of_bonding": 0, "is_polar": true, "nearest_neighbours_Å": {"C–H": 1.08, "C–C": 1.39, "C–Br": 1.9, "C–Se": 1.91}, "neighbours": {"C1, C2, C4 and C6": "1 H at 1.08 Å and 2 C at 1.39 to 1.40 Å (C–C–C 119 to 121°)", "C3": "2 C at 1.39 and 1.40 Å (119° apart) and 1 Se at 1.91 Å", "C5": "3 H at 1.09 Å and 1 Se at 1.94 Å", "C7": "2 C at 1.39 Å (121° apart) and 1 Br at 1.90 Å", "H1, H2, H3, H4, H5, H6 and H7": "1 C at 1.08 to 1.09 Å", "Se": "2 C at 1.91 and 1.94 Å (99° apart)", "Br": "1 C at 1.90 Å"}, "lowest_mixture_of_other_formulas": [{"formula": "CH4", "space_group": "I-43m", "share_of_atoms": 0.469, "formation_energy_eV_per_atom": -0.258, "structure_is_from": "the Materials Project"}, {"formula": "C", "share_of_atoms": 0.344}, {"formula": "HBr", "space_group": "Cmc2_1", "share_of_atoms": 0.125, "formation_energy_eV_per_atom": -0.264, "structure_is_from": "the Materials Project"}, {"formula": "Se", "share_of_atoms": 0.062}], "energy_above_that_mixture_meV_per_atom": 165}, "measured": ["Measured at 122 K: a = 5.830 Å, b = 7.067 Å and c = 18.776 Å (Acta Crystallographica E, 2009; COD 2222302). The relaxed volume is 3.6% smaller. In the measured cell, the relaxed fractional coordinates put every atom but H within 0.06 Å of its measured place, and every H within 0.18 Å. A measured place of H is often rough, above all where it was found with X-rays, which hardly see H and put it too near the atom that it is bonded to."], "notes_on_the_results": {"notes": ["DFT reaches this structure both by itself and after a learned potential has taken the relaxation's first steps. No distortion of lower symmetry was looked for, except any that an order of spins or orbitals brings, so the crystal may be unstable against one.", "The strongest bonds, judged by their lengths, form separate C₇H₇SeBr groups, and the shortest contact between those is H–H at 2.31 Å. Between atoms other than H it is C–C at 3.47 Å.", "The formation energy is relative to graphite, H₂ molecules, trigonal Se and solid Br₂.", "No moments survive from a start with parallel spins.", "The band gap is direct, at Γ. The valence bands are as high at a point near k = (0.17, 0, 0), to within 0.01 eV. Here k is in the reciprocal axes of the conventional cell."]}, "run_times": {"relaxation_and_ground_state": ["The learned potential PET-MAD, first guess at the structure, which DFT may not use (64 atoms): 34 s on 4 vCPUs (AMD EPYC).", "r²SCAN+rVV10 single point, 2 runs (64 atoms, 12 k-points, spin-polarised): 28 to 38 s each on 16 vCPUs (Intel Xeon).", "r²SCAN+rVV10 relaxation, 4 runs (64 atoms): from 8 s (12 k-points, 2 steps) to 76 s (48 k-points, 2 steps) on 16 vCPUs, summing to 3.9 min.", "r²SCAN+rVV10 single point with band energies, 2 runs (64 atoms, 12 k-points): 12 s (bands at 12 k-points) and 41 s (bands at 33 k-points) on 16 vCPUs.", "Together these used 97 vCPU-minutes."]}}